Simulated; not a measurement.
{"formula": "BiSbTe3", "space_group": "P2/m", "property": "point defect", "of": {"defect": "interstitial H"}, "method": {"name": "HSE06 supercell at one k-point, with the atoms relaxed from where r²SCAN+rVV10 left them after a search in PBEsol, and corrected for its size, with r²SCAN+rVV10's changes of energy in a larger supercell of 100 atoms", "program": "VASP 6.6.1, with our DFT code for the band gap and the permittivities, and pydefect 0.10.1 for the correction", "known_error": "Hydrogen's levels were 0.09 eV from measured ones on average in eight semiconductors; those tests had no larger supercell and no relaxation in the hybrid."}, "notes": ["Only its likeliest places were calculated, so a lower one may have been missed. Only the nearest neighbours are listed, so longer bonds may be left out.", "The remaining notes are on the crystal's structure and ground state.", "The ground state's two gaps alone don't show whether spin–orbit coupling has inverted the bands.", "Without spin–orbit coupling, the gap in r²SCAN+rVV10 of a compound of Pb, Bi or Po can be far wider than the real one, as it is in PbTe and Bi₂Te₃.", "With spin–orbit coupling a gap in r²SCAN+rVV10 is usually too narrow, unless the bands are inverted, so it needn't be nearer the real one than the gap without."], "caution": "Some of these results are doubtful; see the notes after them.", "values": {"host_band_gap_eV": 0.64, "stable_charges": [1, -1], "transition_levels": [{"charges": "+1/-1", "above_valence_band_eV": 0.54, "below_conduction_band_eV": 0.1}]}, "structure": {"cell": {"a": 7.521, "b": 4.338, "c": 10.715, "beta": 103.49}, "sites": [["Bi", "2m", 0.3964, 0, 0.1946], ["Sb", "2n", 0.1015, 0.5, 0.8087], ["Te", "1a", 0, 0, 0], ["Te", "1e", 0.5, 0.5, 0], ["Te", "2m", 0.207, 0, 0.6467], ["Te", "2n", 0.2762, 0.5, 0.3593]], "relaxed_in": "r²SCAN+rVV10", "starting_structure": "an ordered model of a disordered alloy, made by putting other elements into a structure from the Materials Project or the Crystallography Open Database and relaxing it with the learned potential PET-OMat"}, "ground_state": {"method": "r²SCAN+rVV10", "program": "our DFT code", "energy_above_hull_meV_per_atom": 0, "magnetic_order": "none"}, "notes_on_the_results": {"notes": ["Charges from +1 to −1 were calculated, in a supercell of 50 atoms whose images lie 11.5 Å apart. There, at one mean-value k-point, away from Γ, VASP relaxed 26 defect structures with PBEsol, and then, with r²SCAN+rVV10, the best at each charge that the defect held. A relaxation stops, often at its first step in the second functional, once it is predicted to gain under 4 meV more in the first or 8 meV in the second, and that gain is counted. One that runs out of steps may have up to 50 meV left. The size correction (after Kumagai and Oba) uses a static permittivity of 23 to 154 by axis, from our DFT code's perturbation theory with r²SCAN. That functional gives this crystal a direct gap of only 0.49 eV, so the permittivity is a rough one, from a coarse k-mesh that avoids the points of high symmetry.", "VASP then relaxed the perfect cell and three of the defect's structures in HSE06, on the same lattice but without dispersion forces. The perfect cell's atoms moved by up to 0.06 Å, which gained 0.09 eV, and the defect's structures were given the same moves beforehand. The valence-band top is the perfect cell's highest level, moved by r²SCAN's step from its k-point to the true top. The gap of 0.64 eV is HSE06's by our DFT code on r²SCAN's structure, plus the 0.01 eV by which relaxing widened it at the cell's k-point. These values leave out spin–orbit coupling, which narrows the ground state's gap by 0.37 eV.", "With r²SCAN+rVV10, VASP also relaxed the states that are stable or nearly so in a larger supercell, of 100 atoms whose images lie 15.1 Å apart, and corrected them likewise. That changed their energies by 0.00 eV at +1, +0.04 eV at 0 and +0.11 eV at −1. HSE06 wasn't run in that cell, and its energies at those charges are given the same changes.", "As the Fermi level rises through the gap, the defect's charge goes from +1 to −1. (+1/−1) lies 0.54 eV above the valence-band top and 0.10 eV below the conduction-band bottom. It takes more than one electron at once (negative U), and there the charge 0 lies 0.10 eV higher by a hydrogen-like estimate.", "Counting from the valence-band top, the study from r²SCAN+rVV10's energies, in HSE06's gap of 0.63 eV on r²SCAN's structure, has (+1/−1) at 0.50 eV.", "At a charge of +1, it has 1 Te at 1.74 Å. At a charge of −1, it has 1 Sb at 1.72 Å.", "The defect's own relaxation in HSE06 gained 0.08 eV at +1, 0.01 eV at 0 and 0.03 eV at −1.", "From H₂ gas at 1000 K and 1 bar, whatever else that would form, H⁺ costs 1.18 eV with the Fermi level at the valence-band top.", "The level (+1/−1) lies so near the conduction-band bottom that the charge −1 may not be stable."]}, "run_times": {"this_property": ["Our DFT code, r²SCAN single point, 2 runs (10 atoms): 9 s (30 k-points) and 19 s (120 k-points) on 4 vCPUs (AMD EPYC).", "Our DFT code, r²SCAN single point with band energies (10 atoms, 72 k-points, bands at 124 k-points): 15 s on 16 vCPUs (AMD EPYC).", "Our DFT code, r²SCAN single point with band energies, 3 runs (10 atoms): from 14 s (70 k-points, bands at 4 k-points) to 20 s (72 k-points, bands at 33 k-points) on 4 vCPUs (AMD EPYC), summing to 49 s.", "Our DFT code, HSE06 single point with band energies (10 atoms, 50 k-points, bands at 7 k-points): 4.8 min on 16 vCPUs (AMD EPYC).", "Our DFT code, r²SCAN DFPT permittivity and Born charges with their ground state (10 atoms, 30 k-points): 2.0 min on 16 vCPUs (AMD EPYC).", "Our DFT code, r²SCAN DFPT Γ-point phonons with their ground state (10 atoms, 30 k-points): 6.3 min on 16 vCPUs (AMD EPYC).", "pydefect, finite-size charge corrections, 30 runs: 2 to 4 s each on 4 vCPUs, summing to 87 s.", "Its runs, timed or not, include those on the perfect crystal, and the semilocal search for the defect's structures."]}}